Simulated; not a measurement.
{"conductor": "Au (fcc)", "boundary": "Σ41 (540)[001] symmetric tilt boundary", "disorientation_deg": 12.7, "series": ["The resistance of grain boundaries in Au (fcc): symmetric tilt about [001]", "The resistance of the Σ41 (540)[001] symmetric tilt boundary in cubic conductors"], "method": "Landauer transmission at zero bias between two semi-infinite perfect crystals, from plane-wave PAW DFT in our DFT code, in r²SCAN, PBEsol, LAK (the meta-GGA of Lebeda, Aschebrock and Kümmel) and PBEsol+SOC (with spin–orbit coupling), all on one structure. The junction's potential comes from a slab of 345 atoms, with about 15 Å or more of each crystal, k-points that span 38 Å or more, a Gaussian smearing of 0.1 eV and no search for lower electronic states. Each crystal's potential comes from a bulk run of its own. The plane waves fade out smoothly around 420 eV in r²SCAN, 330 eV in PBEsol, 570 eV in LAK and 330 eV in PBEsol+SOC. The conductance per area, G, is averaged over the electrons' energies at 300 K, with the atoms at rest, and is summed over 1,066 inequivalent k-points in r²SCAN, which the program refined. With G₁ and G₂ the perfect crystals' ballistic conductances, the specific resistance is 1/G − (1/G₁ + 1/G₂)/2, a formula that takes the arriving electrons' directions to be randomised. 1 fΩ m² is 10⁻¹⁵ Ω m². In r²SCAN, PBEsol, LAK and PBEsol+SOC we left out the program's second self-consistent run, at 300 K and on refined k-points.", "structure_found_by": "The clean boundary is flat, ordered and at 0 K. 1,030 trials on interatomic potentials, ranked by the learned potential PET-MAD, proposed its forms. r²SCAN relaxed the best in a periodic bicrystal, whose boundaries are about 13 Å apart, and this is the lowest that ended soundly, or the simplest that ties with it. It was then set between two perfect crystals at r²SCAN's lattice, which were held at the offset of that bicrystal's grains, and r²SCAN relaxed the 25 Å between them again, in a slab with about 7 Å or more of each.", "tests": "On 15 ordered grain boundaries in 11 conductors, 25 Å of each crystal in the slab changed the resistance by at most 0.5%. Relaxing a region about 10 Å thicker around each of those boundaries changed its resistance by at most 2%. As a second code, SIESTA with TBtrans repeated 200 of our smaller ordered boundaries in PBEsol, on the same structures and by the same formula. Of those, 95 had a guest, and 183 were drawn at random. It gave no result on 2 more. Our DFT code's whole resistance differed from SIESTA's by a median 1.3%, and by at most 20%.", "lab_check": "This method missed its lab check. As a share of what measured polycrystals show for each boundary crossed, which is itself uncertain by up to twofold, the median resistance of clean coincidence boundaries was about 90% in Al, 20% in Cu and 20% in Ni. Against less certain measurements it was about 50% in Au and 80% in Mo. Aluminium's coherent twin resisted 9 times as much as in its one measurement, in each of two programs. Earlier studies by this method missed too, as real boundaries in bulk metals resisted more than the calculated ones.", "doubts": ["Some of these results are doubtful; see the notes after them."], "results": {"r²SCAN": {"specific_resistance_fOhm_m2": 0.1, "conductance_per_fOhm_m2": 0.8261, "perfect_crystal's_ballistic_conductance_per_fOhm_m2": 0.901, "percent_of_channels_reflected": 8.26, "program's_estimate_of_the_k_sum's_error_in_the_conductance_percent": 0.2}, "PBEsol": {"specific_resistance_fOhm_m2": 0.104, "conductance_per_fOhm_m2": 0.8214, "perfect_crystal's_ballistic_conductance_per_fOhm_m2": 0.898, "percent_of_channels_reflected": 8.52, "program's_estimate_of_the_k_sum's_error_in_the_conductance_percent": 0.2}, "LAK": {"specific_resistance_fOhm_m2": 0.0954, "conductance_per_fOhm_m2": 0.831, "perfect_crystal's_ballistic_conductance_per_fOhm_m2": 0.903, "percent_of_channels_reflected": 7.93, "program's_estimate_of_the_k_sum's_error_in_the_conductance_percent": 0.3}, "PBEsol+SOC": {"specific_resistance_fOhm_m2": 0.112, "conductance_per_fOhm_m2": 0.8144, "perfect_crystal's_ballistic_conductance_per_fOhm_m2": 0.896, "percent_of_channels_reflected": 9.09, "program's_estimate_of_the_k_sum's_error_in_the_conductance_percent": 0.2}}, "range_across_methods_as_percent_of_their_mean": 15.8, "resistivity_that_one_such_boundary_across_a_line_every_10_nm_would_add_uOhm_cm": {"r²SCAN": 1.0, "PBEsol": 1.04, "LAK": 0.954, "PBEsol+SOC": 1.12}, "copper_calculated_likewise": {"boundary": "Σ41 (540)[001] symmetric tilt boundary", "specific_resistance_fOhm_m2": {"r²SCAN": 0.0577, "PBEsol": 0.0576, "LAK": 0.0593}, "this_boundary's_over_that": {"r²SCAN": 1.7, "PBEsol": 1.8, "LAK": 1.6}}, "the_boundary": {"about": "In r²SCAN, for the clean boundary in the periodic bicrystal. A bond joins atoms within 3.52 Å. An atom is disturbed if its neighbours lie, as a root mean square, over a tenth of the shortest bond from their places in either grain. The grains are distorted even in their middles, so the bicrystal's two boundaries interact. So small an energy is sensitive to the k-points. ", "lattice_constants_A": [4.124, 4.124, 4.124], "energy_J_m2": 0.249, "excess_volume_A3_per_A2": 0.18, "repeat's_area_A2": 108.9, "the_boundary's_plane_is": "a mirror", "disturbed_atoms_per_nm2": 23.0, "net_bonds_missing_per_nm2": 7.3, "shortest_distances_A": {"bicrystal": {"Au–Au": 2.69}, "bulk": {"Au–Au": 2.92}}}, "its_electrons": {"method": "r²SCAN", "percent_reflected_at_0.15_eV_below_the_Fermi_level_at_it_and_0.15_eV_above": [8.0, 8.2, 8.3], "least_and_most_Bader_charge_e": {"between_the_crystals": {"Au": [-0.03, 0.02]}, "in_the_lower_crystal": {"Au": 0.0}}}, "structure": {"repeat_in_the_plane_A": [[8.249, 0.0, 0.0], [2.0622, 13.2048, 0.0]], "lower_crystal": {"fills_the_heights_below_A": 0.173, "vectors_A": [[-4.1245, 0.0, 0.0], [2.0622, -13.2048, 0.0], [0.0, 2.8986, 0.3221]], "atoms_A": [["Au", 7.218, 6.602, 6.454]]}, "atoms_between_A": [["Au", 7.216, 4.363, 0.314], ["Au", 3.095, 4.363, 0.314], ["Au", 7.216, 7.274, 0.653], ["Au", 3.096, 7.274, 0.652], ["Au", 7.219, 10.152, 0.985], ["Au", 3.094, 10.152, 0.985], ["Au", 7.218, 13.032, 1.298], ["Au", 3.094, 13.033, 1.298], ["Au", 5.156, 2.741, 1.588], ["Au", 1.031, 2.743, 1.59], ["Au", 5.156, 5.671, 1.925], ["Au", 1.032, 5.672, 1.909], ["Au", 5.156, 8.563, 2.295], ["Au", 9.281, 8.558, 2.295], ["Au", 5.156, 11.426, 2.617], ["Au", 9.281, 11.425, 2.616], ["Au", 3.093, 1.115, 2.889], ["Au", 7.22, 1.115, 2.888], ["Au", 3.1, 4.052, 3.166], ["Au", 7.213, 4.053, 3.166], ["Au", 3.1, 6.971, 3.555], ["Au", 7.213, 6.97, 3.554], ["Au", 3.093, 9.83, 3.928], ["Au", 7.221, 9.83, 3.928], ["Au", 3.095, 12.702, 4.204], ["Au", 7.219, 12.7, 4.203], ["Au", 1.032, 2.426, 4.441], ["Au", 5.157, 2.419, 4.437], ["Au", 1.032, 5.368, 4.747], ["Au", 5.156, 5.373, 4.802], ["Au", 9.282, 8.237, 5.237], ["Au", 5.157, 8.253, 5.238], ["Au", 9.284, 11.09, 5.553], ["Au", 5.156, 11.094, 5.556], ["Au", 7.222, 0.786, 5.76], ["Au", 3.092, 0.788, 5.761], ["Au", 7.201, 3.744, 5.996], ["Au", 3.111, 3.744, 5.996], ["Au", 7.21, 6.67, 6.471], ["Au", 3.105, 6.671, 6.473], ["Au", 7.228, 9.5, 6.902], ["Au", 3.088, 9.503, 6.904], ["Au", 7.222, 12.364, 7.116], ["Au", 3.093, 12.372, 7.123], ["Au", 5.157, 2.093, 7.276], ["Au", 1.032, 2.102, 7.279], ["Au", 1.032, 5.06, 7.537], ["Au", 5.157, 5.099, 7.686], ["Au", 5.158, 7.947, 8.21], ["Au", 9.283, 7.895, 8.222], ["Au", 9.282, 10.751, 8.513], ["Au", 5.158, 10.773, 8.51], ["Au", 7.212, 0.462, 8.632], ["Au", 3.106, 0.465, 8.633], ["Au", 3.129, 3.446, 8.791], ["Au", 7.186, 3.446, 8.791], ["Au", 7.198, 6.396, 9.454], ["Au", 3.118, 6.397, 9.455], ["Au", 7.237, 9.178, 9.909], ["Au", 3.082, 9.179, 9.909], ["Au", 7.228, 12.059, 10.036], ["Au", 3.089, 12.053, 10.039], ["Au", 1.034, 1.787, 10.096], ["Au", 5.16, 1.835, 10.121], ["Au", 1.034, 4.762, 10.258], ["Au", 5.158, 4.832, 10.577], ["Au", 5.161, 7.632, 11.226], ["Au", 9.287, 7.476, 11.295], ["Au", 5.161, 10.461, 11.47], ["Au", 9.283, 10.395, 11.476], ["Au", 3.106, 0.222, 11.496], ["Au", 7.213, 0.215, 11.497], ["Au", 7.247, 3.269, 11.56], ["Au", 3.072, 3.268, 11.561], ["Au", 1.034, 1.699, 12.907], ["Au", 7.252, 8.752, 12.907], ["Au", 5.161, 1.754, 12.907], ["Au", 3.084, 11.854, 12.907], ["Au", 3.071, 8.762, 12.907], ["Au", 7.233, 11.853, 12.907], ["Au", 1.033, 5.091, 12.907], ["Au", 6.615, 5.831, 12.907], ["Au", 3.698, 5.839, 12.907], ["Au", 7.247, 3.269, 14.254], ["Au", 3.072, 3.268, 14.254], ["Au", 3.106, 0.222, 14.318], ["Au", 7.213, 0.215, 14.318], ["Au", 9.283, 10.395, 14.338], ["Au", 5.161, 10.461, 14.344], ["Au", 9.287, 7.476, 14.52], ["Au", 5.161, 7.632, 14.588], ["Au", 5.158, 4.832, 15.237], ["Au", 1.034, 4.762, 15.556], ["Au", 5.16, 1.835, 15.693], ["Au", 1.034, 1.787, 15.719], ["Au", 3.089, 12.053, 15.776], ["Au", 7.228, 12.059, 15.778], ["Au", 7.237, 9.178, 15.905], ["Au", 3.082, 9.179, 15.905], ["Au", 3.118, 6.397, 16.359], ["Au", 7.198, 6.396, 16.36], ["Au", 7.186, 3.446, 17.024], ["Au", 3.129, 3.446, 17.023], ["Au", 3.106, 0.465, 17.181], ["Au", 7.212, 0.462, 17.182], ["Au", 5.158, 10.773, 17.304], ["Au", 9.282, 10.751, 17.301], ["Au", 9.283, 7.895, 17.592], ["Au", 5.158, 7.947, 17.604], ["Au", 5.157, 5.099, 18.129], ["Au", 1.032, 5.06, 18.277], ["Au", 1.032, 2.102, 18.536], ["Au", 5.157, 2.093, 18.538], ["Au", 3.093, 12.372, 18.691], ["Au", 7.222, 12.364, 18.699], ["Au", 3.088, 9.503, 18.911], ["Au", 7.228, 9.5, 18.913], ["Au", 3.105, 6.671, 19.342], ["Au", 7.21, 6.67, 19.343], ["Au", 3.111, 3.744, 19.818], ["Au", 7.201, 3.744, 19.818], ["Au", 3.092, 0.788, 20.054], ["Au", 7.222, 0.786, 20.054], ["Au", 5.156, 11.094, 20.258], ["Au", 9.284, 11.09, 20.261], ["Au", 5.157, 8.253, 20.577], ["Au", 9.282, 8.237, 20.577], ["Au", 5.156, 5.373, 21.013], ["Au", 1.032, 5.368, 21.068], ["Au", 5.157, 2.419, 21.378], ["Au", 1.032, 2.426, 21.374], ["Au", 7.219, 12.7, 21.611], ["Au", 3.095, 12.702, 21.611], ["Au", 7.221, 9.83, 21.886], ["Au", 3.093, 9.83, 21.886], ["Au", 7.213, 6.97, 22.26], ["Au", 3.1, 6.971, 22.26], ["Au", 7.213, 4.053, 22.648], ["Au", 3.1, 4.052, 22.648], ["Au", 7.22, 1.115, 22.926], ["Au", 3.093, 1.115, 22.926], ["Au", 9.281, 11.425, 23.199], ["Au", 5.156, 11.426, 23.197], ["Au", 9.281, 8.558, 23.519], ["Au", 5.156, 8.563, 23.519], ["Au", 1.032, 5.672, 23.906], ["Au", 5.156, 5.671, 23.889], ["Au", 1.031, 2.743, 24.225], ["Au", 5.156, 2.741, 24.226], ["Au", 3.094, 13.033, 24.516], ["Au", 7.218, 13.032, 24.516], ["Au", 3.094, 10.152, 24.829], ["Au", 7.219, 10.152, 24.83], ["Au", 3.096, 7.274, 25.163], ["Au", 7.216, 7.274, 25.162], ["Au", 3.095, 4.363, 25.5], ["Au", 7.216, 4.363, 25.5]], "upper_crystal": {"fills_the_heights_above_A": 25.641, "vectors_A": [[4.1245, 0.0, 0.0], [-2.0622, 13.2048, 0.0], [0.0, -2.8986, 0.3221]], "atoms_A": [["Au", 3.093, 6.602, 19.361]]}}, "notes_on_the_results": {"doubts": ["The bicrystal in which it was searched was distorted even in its grains' middles, so thicker grains may have another form."]}, "run_times": ["r²SCAN relaxation between two leads, in our DFT code (245 atoms): 927 s on 32 vCPUs (AMD EPYC).", "r²SCAN transmission in our DFT code (345 atoms): 1,074 s on one H100.", "PBEsol transmission in our DFT code (345 atoms): 947 s on one H100.", "LAK transmission in our DFT code (345 atoms): 1,341 s on one H100.", "transmission in our DFT code, with no result as it passed its time limit: 7,204 s on one H100.", "PBEsol+SOC transmission in our DFT code, in which at least one calculation stopped for want of memory: 4 s on 32 vCPUs (Intel Xeon).", "PBEsol+SOC transmission in our DFT code (345 atoms): 10,144 s on one H100."]}